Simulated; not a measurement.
{"formula": "Fr2CuNbS4", "space_group": "Fddd", "property": "electric field gradients and quadrupole couplings", "method": {"name": "r²SCAN+rVV10", "program": "dft", "known_error": "In our tests on 74 crystals, 83 quadrupole couplings of various elements lay typically 10% from the measured ones, and within 25% four times in five, though small ones can be far off."}, "notes": ["The gradients are for atoms at rest. Vzz is the tensor's principal value of largest size. A coupling is the size of eQVzz/h, for the isotope's tabulated quadrupole moment Q (Stone, IAEA, INDC(NDS)-0833, 2021).", "We haven't compared a gradient at Fr with measurement, so the known error doesn't cover it.", "The values leave out spin–orbit coupling.", "The remaining notes are on the crystal's structure and ground state.", "Nearly all the compounds of Fr from which the hull is built are copies of like elements' compounds, so a missing competing phase is likelier than usual.", "r²SCAN+rVV10 puts Cu's and Ag's filled d levels too high, so such a compound's gap is typically 0.6 to 1.1 eV too narrow, and can close."], "caution": "Some of these results are doubtful; see the notes after them.", "structure": {"origin_choice": 2, "cell": {"a": 5.599, "b": 14.327, "c": 24.699}, "sites": [["Fr", "16g", 0.125, 0.125, 0.3005], ["Cu", "8a", 0.125, 0.125, 0.125], ["Nb", "8b", 0.125, 0.125, 0.625], ["S", "32h", 0.121, 0.2829, 0.8236]], "relaxed_in": "r²SCAN+rVV10", "starting_structure": "a guess, made by putting other elements into another crystal's structure, with its cell estimated from like compounds, by learned potentials and a fit to DFT's volumes"}, "values": {"sites": {"Fr": {"Vzz_1e21_V_per_m2": -10.3, "asymmetry": 0.89}, "Cu": {"Vzz_1e21_V_per_m2": -1.39, "asymmetry": 0.16, "Vzz_axis": "along a", "isotope": "63Cu", "quadrupole_coupling_size_MHz": 7.39, "highest_NQR_line_MHz": 3.71}, "Nb": {"Vzz_1e21_V_per_m2": -5.49, "asymmetry": 0.41, "isotope": "93Nb", "quadrupole_coupling_size_MHz": 42.5, "highest_NQR_line_MHz": 6.98}, "S": {"Vzz_1e21_V_per_m2": 3.78, "asymmetry": 0.46, "isotope": "33S", "quadrupole_coupling_size_MHz": 6.35, "highest_NQR_line_MHz": 3.29}}}, "ground_state": {"method": "r²SCAN+rVV10", "program": "dft", "energy_above_hull_meV_per_atom": 0, "magnetic_order": "none"}, "notes_on_the_results": {"notes": ["By Löwdin's projections, Cu's d orbitals hold 9.71 electrons, and dxy + dx²−y² − (dxz + dyz)/2 − dz² is +0.03, with z along the axis of Vzz. These counts move charge from anions to cations, so they compare only between sites with like neighbours, and to about 0.03 electron. A positive imbalance makes Vzz more positive, but uneven p orbitals, which aren't counted, often outweigh it.", "Where the asymmetry is near 1, Vzz's sign and axis say little."]}, "run_times": {"this_property": ["r²SCAN+rVV10 single point with electric field gradients (16 atoms, 80 k-points): 48 s on 16 vCPUs (Intel Xeon).", "r²SCAN+rVV10 single point (16 atoms, 80 k-points): 34 s on 16 vCPUs (Intel Xeon).", "Together these used 22 vCPU-minutes."]}}